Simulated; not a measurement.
{"formula": "V2WO6", "space_group": "P4_2/mnm", "property": "shifts of the vibrations at Γ with pressure", "method": {"name": "harmonic modes at Γ, from force constants by displacements in r²SCAN+U, in cells with 2% less and more volume, with the shape and atoms relaxed, in the same magnetic order", "program": "The DFT code, with our own scripts for the modes and their slopes", "known_error": "We haven't tested a magnet's slopes against measurement, but in 14 insulators without moments, half of 62 measured slopes, all under 10 cm⁻¹ per GPa, were met within 0.4."}, "notes": ["A Grüneisen parameter is −d ln ν/d ln V, and a slope is that times the frequency over the bulk modulus, both at zero pressure and 0 K.", "Under 50 cm⁻¹ neither a Grüneisen parameter nor a slope counts as a value, since a small error in the forces can change them much.", "In our tests, two codes' Grüneisen parameters differed by up to 0.15 for lines above 170 cm⁻¹, and mostly by up to 0.4 for those from 90 to 150, and none under 90 was compared. For a line near 90 cm⁻¹ that pressure softens fast, they were −5.9 and −4.4.", "Polar modes are taken at their transverse frequencies.", "The values leave out spin–orbit coupling.", "The remaining notes are on the crystal's structure and ground state.", "In our tests on oxides, the gap in r²SCAN with a U missed measured ones by 0.5 eV on average, and was about as often too wide as too narrow.", "r²SCAN+U can choose the wrong magnetic order, or give one to a crystal that really has none."], "caution": "Some of these results are doubtful; see the notes after them.", "structure": {"cell": {"a": 4.627, "c": 8.963}, "sites": [["V", "4e", 0, 0, 0.3345], ["W", "2a", 0, 0, 0], ["O", "4f", 0.2924, 0.2924, 0], ["O", "8j", 0.3025, 0.3025, 0.3408]], "relaxed_in": "r²SCAN+U (U = 1 eV on V and 3 eV on W)", "starting_structure": "a measured one from the Crystallography Open Database"}, "values": {"highest_mode_slope_cm-1_per_GPa": 3.7, "highest_mode_gruneisen_parameter": 1.0, "least_gruneisen_parameter_of_modes_from_50_cm-1": -4.7, "modes": [{"frequency_cm-1": 48, "symmetry": "Eu", "allowed_in": "infrared", "gruneisen_parameter": null, "slope_cm-1_per_GPa": null, "kinetic_energy_and_motion": "O 52%, W 40%"}, {"frequency_cm-1": 97, "symmetry": "Eu", "allowed_in": "infrared", "gruneisen_parameter": 9.3, "slope_cm-1_per_GPa": 4.0, "kinetic_energy_and_motion": "W 56%, O 30%"}, {"frequency_cm-1": 148, "symmetry": "B1g", "allowed_in": "Raman", "gruneisen_parameter": -4.7, "slope_cm-1_per_GPa": -3.1, "kinetic_energy_and_motion": "O 100%"}, {"frequency_cm-1": 167, "symmetry": "B1u", "allowed_in": "neither Raman nor infrared", "gruneisen_parameter": 0.5, "slope_cm-1_per_GPa": 0.4, "kinetic_energy_and_motion": "W 85%"}, {"frequency_cm-1": 188, "symmetry": "Eg", "allowed_in": "Raman", "gruneisen_parameter": 1.04, "slope_cm-1_per_GPa": 0.9, "kinetic_energy_and_motion": "V 79%, O 21%"}, {"frequency_cm-1": 233, "symmetry": "B1u", "allowed_in": "neither Raman nor infrared", "gruneisen_parameter": 0.17, "slope_cm-1_per_GPa": 0.2, "kinetic_energy_and_motion": "V 69%, O 26%"}, {"frequency_cm-1": 238, "symmetry": "A2g", "allowed_in": "neither Raman nor infrared", "gruneisen_parameter": -0.74, "slope_cm-1_per_GPa": -0.8, "kinetic_energy_and_motion": "O 100%"}, {"frequency_cm-1": 250, "symmetry": "Eu", "allowed_in": "infrared", "gruneisen_parameter": 0.66, "slope_cm-1_per_GPa": 0.7, "kinetic_energy_and_motion": "O 43%, W 29%, V 28%"}, {"frequency_cm-1": 251, "symmetry": "A1u", "allowed_in": "neither Raman nor infrared", "gruneisen_parameter": -1.11, "slope_cm-1_per_GPa": -1.2, "kinetic_energy_and_motion": "O 100%"}, {"frequency_cm-1": 257, "symmetry": "A2u", "allowed_in": "infrared", "gruneisen_parameter": 0.09, "slope_cm-1_per_GPa": 0.1, "kinetic_energy_and_motion": "W 49%, O 35%, V 16%"}, {"frequency_cm-1": 269, "symmetry": "Eg", "allowed_in": "Raman", "gruneisen_parameter": 1.53, "slope_cm-1_per_GPa": 1.8, "kinetic_energy_and_motion": "V 68%, O 32%"}, {"frequency_cm-1": 302, "symmetry": "Eg", "allowed_in": "Raman", "gruneisen_parameter": 1.57, "slope_cm-1_per_GPa": 2.1, "kinetic_energy_and_motion": "O 67%, V 33%"}, {"frequency_cm-1": 302, "symmetry": "Eu", "allowed_in": "infrared", "gruneisen_parameter": 2.05, "slope_cm-1_per_GPa": 2.7, "kinetic_energy_and_motion": "V 55%, O 39%"}, {"frequency_cm-1": 325, "symmetry": "B2g", "allowed_in": "Raman", "gruneisen_parameter": 0.74, "slope_cm-1_per_GPa": 1.1, "kinetic_energy_and_motion": "V 83%, O 17%"}, {"frequency_cm-1": 336, "symmetry": "A1g", "allowed_in": "Raman", "gruneisen_parameter": 1.12, "slope_cm-1_per_GPa": 1.7, "kinetic_energy_and_motion": "V 98%"}, {"frequency_cm-1": 341, "symmetry": "Eu", "allowed_in": "infrared", "gruneisen_parameter": 1.08, "slope_cm-1_per_GPa": 1.6, "kinetic_energy_and_motion": "V 50%, O 35%, W 15%"}, {"frequency_cm-1": 348, "symmetry": "B2u", "allowed_in": "neither Raman nor infrared", "gruneisen_parameter": 0.12, "slope_cm-1_per_GPa": 0.2, "kinetic_energy_and_motion": "O 100%"}, {"frequency_cm-1": 364, "symmetry": "Eg", "allowed_in": "Raman", "gruneisen_parameter": 2.3, "slope_cm-1_per_GPa": 3.7, "kinetic_energy_and_motion": "O 91%; stretches V–O"}, {"frequency_cm-1": 390, "symmetry": "A2u", "allowed_in": "infrared", "gruneisen_parameter": 2.12, "slope_cm-1_per_GPa": 3.6, "kinetic_energy_and_motion": "V 57%, O 42%; stretches V–O"}, {"frequency_cm-1": 392, "symmetry": "Eu", "allowed_in": "infrared", "gruneisen_parameter": 2.32, "slope_cm-1_per_GPa": 4.0, "kinetic_energy_and_motion": "O 92%; stretches V–O"}, {"frequency_cm-1": 423, "symmetry": "B1g", "allowed_in": "Raman", "gruneisen_parameter": 0.18, "slope_cm-1_per_GPa": 0.3, "kinetic_energy_and_motion": "O 100%"}, {"frequency_cm-1": 438, "symmetry": "B1u", "allowed_in": "neither Raman nor infrared", "gruneisen_parameter": 2.38, "slope_cm-1_per_GPa": 4.6, "kinetic_energy_and_motion": "O 86%; stretches V–O"}, {"frequency_cm-1": 444, "symmetry": "Eg", "allowed_in": "Raman", "gruneisen_parameter": 1.56, "slope_cm-1_per_GPa": 3.0, "kinetic_energy_and_motion": "O 92%; stretches V–O"}, {"frequency_cm-1": 444, "symmetry": "A2g", "allowed_in": "neither Raman nor infrared", "gruneisen_parameter": 0.28, "slope_cm-1_per_GPa": 0.6, "kinetic_energy_and_motion": "O 100%"}, {"frequency_cm-1": 473, "symmetry": "A2u", "allowed_in": "infrared", "gruneisen_parameter": 1.09, "slope_cm-1_per_GPa": 2.3, "kinetic_energy_and_motion": "O 100%; stretches V–O"}, {"frequency_cm-1": 501, "symmetry": "Eu", "allowed_in": "infrared", "gruneisen_parameter": 1.66, "slope_cm-1_per_GPa": 3.7, "kinetic_energy_and_motion": "O 94%; stretches W–O"}, {"frequency_cm-1": 505, "symmetry": "B1u", "allowed_in": "neither Raman nor infrared", "gruneisen_parameter": 1.11, "slope_cm-1_per_GPa": 2.5, "kinetic_energy_and_motion": "O 92%; stretches V–O"}, {"frequency_cm-1": 532, "symmetry": "A1g", "allowed_in": "Raman", "gruneisen_parameter": 1.57, "slope_cm-1_per_GPa": 3.7, "kinetic_energy_and_motion": "O 99%; stretches V–O"}, {"frequency_cm-1": 542, "symmetry": "Eu", "allowed_in": "infrared", "gruneisen_parameter": 2.13, "slope_cm-1_per_GPa": 5.1, "kinetic_energy_and_motion": "O 90%; stretches V–O and W–O"}, {"frequency_cm-1": 605, "symmetry": "Eg", "allowed_in": "Raman", "gruneisen_parameter": 1.7, "slope_cm-1_per_GPa": 4.5, "kinetic_energy_and_motion": "O 97%; stretches W–O and V–O"}, {"frequency_cm-1": 611, "symmetry": "B2g", "allowed_in": "Raman", "gruneisen_parameter": 1.97, "slope_cm-1_per_GPa": 5.3, "kinetic_energy_and_motion": "O 100%; stretches W–O and V–O"}, {"frequency_cm-1": 616, "symmetry": "B2g", "allowed_in": "Raman", "gruneisen_parameter": 0.86, "slope_cm-1_per_GPa": 2.3, "kinetic_energy_and_motion": "O 84%, V 16%; stretches V–O"}, {"frequency_cm-1": 636, "symmetry": "A1g", "allowed_in": "Raman", "gruneisen_parameter": 1.85, "slope_cm-1_per_GPa": 5.2, "kinetic_energy_and_motion": "O 100%; stretches W–O and V–O"}, {"frequency_cm-1": 661, "symmetry": "A2u", "allowed_in": "infrared", "gruneisen_parameter": 1.71, "slope_cm-1_per_GPa": 5.0, "kinetic_energy_and_motion": "O 98%; stretches V–O and W–O"}, {"frequency_cm-1": 720, "symmetry": "B1u", "allowed_in": "neither Raman nor infrared", "gruneisen_parameter": 0.96, "slope_cm-1_per_GPa": 3.0, "kinetic_energy_and_motion": "O 89%; stretches W–O"}, {"frequency_cm-1": 825, "symmetry": "A1g", "allowed_in": "Raman", "gruneisen_parameter": 0.93, "slope_cm-1_per_GPa": 3.4, "kinetic_energy_and_motion": "O 100%; stretches W–O and V–O"}, {"frequency_cm-1": 843, "symmetry": "B2g", "allowed_in": "Raman", "gruneisen_parameter": 1.0, "slope_cm-1_per_GPa": 3.7, "kinetic_energy_and_motion": "O 99%; stretches W–O and V–O"}], "bulk_modulus_GPa": 227, "percent_change_of_axes_for_1_percent_of_volume": {"a": 0.34, "c": 0.32}}, "ground_state": {"method": "r²SCAN+U", "program": "dft", "energy_above_hull_meV_per_atom": 0, "magnetic_order": "antiferromagnetic"}, "notes_on_the_results": {"notes": ["The line at 48 cm⁻¹ would turn imaginary within the range of volume, so its slope holds only close to the relaxed crystal.", "A separate calculation of its harmonic spectrum, by frozen waves, found no imaginary mode at its own wavevectors."]}, "run_times": {"this_property": ["r²SCAN+U relaxation in a fixed cell, 5 runs (18 atoms, 192 k-points, spin-polarised): from 21 s (3 steps) to 35 s (5 steps) on 16 vCPUs, summing to 2.2 min.", "r²SCAN+U finite-difference Γ-point phonons with their ground state, 4 runs (18 atoms, spin-polarised): from 9.4 min (128 k-points) to 33 min (486 k-points) on 16 vCPUs (AMD EPYC), summing to 1.7 h.", "Together these used 27 vCPU-hours."]}}